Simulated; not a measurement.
{"formula": "ZrGa2Al", "space_group": "P4/mmm", "property": "plasma frequency and Fermi velocity", "method": {"name": "r²SCAN", "program": "The DFT code and BoltzTraP2 26.3.1", "known_error": "In our tests on 28 metals, its plasma frequencies missed the measured ones by 13% in the median and were mostly too high, most of all in the magnets Fe and FeSn, at 1.7 and 2.6 times the measured."}, "notes": ["BoltzTraP2 interpolated the bands from 666 irreducible k-points. The sums over the Fermi surface are at 300 K, without spin–orbit coupling. The plasma frequency is Drude's, unscreened. All electrons are taken to have one mean free path λ, which isn't calculated. Correlations that make electrons heavier are left out."], "caution": "The crystal's structure or ground state is in some doubt; see the notes after the results.", "values": {"plasma_frequency_eV": 7.16, "rms_fermi_velocity_1e5_m_per_s": 9.19, "resistivity_times_mean_free_path_1e-16_ohm_m2": 9.5, "lowest_plasma_frequency_eV": 6.79, "highest_plasma_frequency_eV": 7.34, "resistivity_times_mean_free_path_along_best_axis_1e-16_ohm_m2": 9.1, "resistivity_times_mean_free_path_along_worst_axis_1e-16_ohm_m2": 10.4}, "structure": {"cell": {"a": 4.122, "c": 4.005}, "sites": [["Zr", "1a", 0, 0, 0], ["Ga", "2e", 0, 0.5, 0.5], ["Al", "1c", 0.5, 0.5, 0]], "relaxed_in": "r²SCAN", "starting_structure": "a calculated one from the Alexandria database"}, "ground_state": {"method": "r²SCAN", "program": "dft", "energy_above_hull_meV_per_atom": 75, "magnetic_order": "none"}, "notes_on_the_results": {"notes": ["The plasma frequency is 7.34 eV in the ab plane and 6.79 along c, with a root mean square of 7.16. On their own k-mesh, these sums have 0.40 states per eV and atom at the Fermi level.", "The resistivity times λ is 9.10 × 10⁻¹⁶ Ω m² in the ab plane and 10.4 along c, with a harmonic mean of 9.50.", "The remaining notes are on the crystal's structure and ground state.", "The crystal lies 75 meV per atom above another structure of this formula, one from our own calculations in space group I4/mmm."]}, "run_times": {"this_property": ["r²SCAN single point with band energies, 5 runs (4 atoms, 640 k-points): from 11 s (bands at 115 k-points) to 16 s (bands at 666 k-points) on 4 vCPUs (Intel Xeon), summing to 66 s.", "BoltzTraP2, band interpolation and Boltzmann transport, 3 runs (4 atoms, 3 bands): from 7 s (115 irreducible k-points) to 9 s (666 irreducible k-points) on 4 vCPUs (AMD EPYC), summing to 23 s.", "Together these used 5.9 vCPU-minutes."]}}